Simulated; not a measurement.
{"title": "On bare CuO(111), one Cu atom takes 2 HCOO", "sort": "removal by an acid", "process": "A model of a step in thermal atomic layer etching. Materials and reagents are varied systematically, so this pair needn't be a known or workable etch.", "surface": "bare CuO(111). The reacting atom is one of the top Cu atoms, chosen for its low coordination. It starts with 3 O as neighbours.", "notation": "Each energy is that of its equation's right side less the left, so it's negative where energy is released. What isn't in square brackets is a gas.", "series": [{"series": "On oxides, a metal atom takes 2 HCOO", "what_changes": "the surface", "here": "bare CuO(111)"}, {"series": "On bare CuO(111), one Cu atom takes 2 of an anionic ligand", "what_changes": "the ligand", "here": "HCOO"}, {"series": "On bare CuO(111), one Cu atom takes one HCOO after another", "what_changes": "their number", "here": 2}, {"series": "On oxides, a metal atom takes as many HCOO as its valence", "what_changes": "the surface", "here": "bare CuO(111)"}], "method": {"slab": "The slab was cut from the crystal, at r²SCAN+rVV10's lattice, as a stoichiometric and nonpolar one whose ending the learned potential PET-MAD chose. Both its sides were relaxed in r²SCAN+rVV10 before its lowest atoms were held. Its ions start in high spin, in an antiferromagnetic order. The searches for lower electronic states keep that order, and no Hubbard U is used. For this record DFT relaxed all but the 32 held atoms of the slab's 128 (Cu₆₄O₆₄), in a periodic cell of 11.49 by 12.90 Å at 111° (1.39 nm²) that is 27.5 Å high.", "dft": "Plane-wave PAW DFT in our DFT code, with a cutoff of 570 eV (around which the plane waves fade out), a 2×2 mesh of k-points shifted from Γ by 0.5 and 0.5 of a step, Gaussian smearing of 0.02 eV and a dipole correction. Each gas is one molecule in a box, at the same cutoff. Structures were converged on r²SCAN+rVV10's own forces, to 0.03 eV/Å unless a doubt says otherwise, by our optimiser, in which a learned potential only chooses the next point. Each energy is then a single point with a search for lower electronic states, magnetic ones included. The values in HSE06-D3(BJ), rev-vdW-DF2 and RPBE are such single points on r²SCAN+rVV10's structures, and not those methods' own minima or saddles. RPBE has no dispersion term, so can put a state that dispersion binds, as it does a large adsorbed molecule, far too high.", "search": "Each changed surface was searched with the potential PET-MAD-S 1.6, learned from r²SCAN without spin, with D3(BJ) added, in 432 to 480 relaxations from random starts, short hot dynamics, ligands placed anew, hops of anions and hops of protons. The lowest forms were then annealed and ranked again by a second learned potential, for further starts. Only forms in which every ligand is whole and bonded to the reacting atom, and no other metal atom has moved by over 1.6 Å, were counted. Those counts include a deeper search, from new starts and with more moves of anions, for the surface with 1 HCOO on its Cu atom and 1 H on its O atoms and the surface without its Cu atom and with 2 H in its place. The vacancy was also searched without the limit on moves, which found nothing over 0.1 eV below the given form. More starts were then made from these states' forms and their relatives' (with other ligands, or more or fewer, on this slab or a like one), and most were first relaxed and ranked with a second learned potential. Such a start led DFT to the given form of [the surface without its Cu atom and with 2 H in its place]. This record's counts and times leave out that ranking, and the starts that weren't kept. Molecules' shapes and spins were searched with the learned potential OrbMol-v2. DFT relaxed the lowest one or few of each, and its own lowest is given. A lower form may exist.", "crystal": "The bulk crystal is CuO in the space group P2_1/c, relaxed in r²SCAN+rVV10, with a 3×6×4 mesh of k-points. It starts as an antiferromagnet, and its largest moment in μB ends at 0.7 in HSE06-D3(BJ), 0.4 in RPBE, 0.3 in rev-vdW-DF2 and 0.6 in r²SCAN+rVV10."}, "known_errors": ["This sort missed our check against whether acetylacetone etches oxide powders continuously, a little or not at all, which tests only an order. Over 9 cases, the energy of an atom's whole removal from one flat face in r²SCAN+rVV10 put 7 of 20 like pairs (35%) in the measured order, where the mark was 75% and chance gives 50%. So these energies alone don't tell which oxides an acid etches. No other acid was tested. Split afterwards, 4 of 6 pairs of one valence were right, but only 3 of the other 14. The likely reason is that these energies lack the entropy of the gas that is used up, and so favour a metal that takes more ligands.", "A search with twice the effort and another seed led DFT to a form of one of the changed surfaces over 0.1 eV lower in 11 of 46 repeated cases (by up to 1.33 eV). Those repeats were made without any deeper search. On halides, slabs with 1.5 to 2.1 times the atoms changed 12 cases' energies by 0.076 eV on average (2.1% of their mean size), and by at most 0.22. VASP, on the same structures and where it found the same total moments, changed 26 cases' energies by 0.035 eV on average (1.3% of their mean size), and by at most 0.18. A finer k-mesh changed 24 cases' energies by 0.007 eV on average (0.2% of their mean size), and by at most 0.08.", "With two or more ligands on the atom, one search alone can miss a far lower form. ", "Molecules and crystals passed our check of the changes between like cases, against measured or tabulated enthalpies, which include the vibrations that these energies lack. r²SCAN+rVV10's mean errors, with their shares of the enthalpies' mean size, were 0.17 eV (5%) for 19 sublimations of halides, 0.10 eV (9%) for 13 gaseous dimers and adducts, 0.31 eV (33%) for 9 gas reactions that each exchange two to four F for Cl (half of it from InF₃ alone) and 0.33 eV (35%) for 4 reactions that form gaseous acetylacetonates. In the first two groups its values mostly lie above the enthalpies. On r²SCAN+rVV10's structures the four shares were 4, 8, 50 and 52% in HSE06-D3(BJ); 11, 10, 39 and 46% in rev-vdW-DF2; 43, 42, 41 and 53% in RPBE; 4, 5, 35 and 24% in ωB97M-V.", "Energies are electronic ones, extrapolated to no smearing, with no zero-point, thermal or entropy terms and no spin–orbit coupling. They hold for this slab and coverage, and the slab's size wasn't varied for this case.", "These are differences between minima. No barrier was calculated, nor any decomposition of the ligands, and each gas is the one written molecule, though some would condense or form larger ones."], "doubts": ["r²SCAN+rVV10 makes CuO's cell 10% shorter along a and 14% longer along b than measured (Crystallography Open Database, 7212242), and the slab has that lattice."], "values": [{"quantity": "energy of the whole removal from this site", "definition": "[the starting surface] + 2 HCOOH → [the surface without its Cu atom and with 2 H in its place] + Cu(HCOO)₂", "eV": {"r²SCAN+rVV10": -0.19, "HSE06-D3(BJ)": -0.31, "RPBE": 0.04}}, {"quantity": "energy of the whole removal from the bulk crystal", "definition": "[one Cu atom's share of the bulk crystal] + 2 HCOOH → Cu(HCOO)₂ + H₂O", "eV": {"r²SCAN+rVV10": 0.8, "HSE06-D3(BJ)": 0.78, "rev-vdW-DF2": 0.71, "RPBE": 0.1}, "agreement": "The 3 methods with dispersion agree on the sign, and span 0.09 eV, or 11% of r²SCAN+rVV10's value. RPBE, without dispersion, has the same sign as r²SCAN+rVV10."}], "notes": ["DFT gave no minimum for the Cu atom with 2 HCOO on it. As it relaxed the proposed forms, a ligand was no longer bonded to the reacting atom. So the values that need it aren't given.", "In RPBE and rev-vdW-DF2 a slab has next to no gap where r²SCAN+rVV10 gives it one, so those values are less sure.", "rev-vdW-DF2's values are less sure, since the program warned of the starting surface, the surface with 1 HCOO on its Cu atom and 1 H on its O atoms and the surface without its Cu atom and with 2 H in its place (changed order, unconfirmed state).", "In rev-vdW-DF2 the atoms' moments differ much from r²SCAN+rVV10's in the starting surface, the surface with 1 HCOO on its Cu atom and 1 H on its O atoms and the surface without its Cu atom and with 2 H in its place.", "RPBE's values are less sure, since the program warned of the starting surface, the surface with 1 HCOO on its Cu atom and 1 H on its O atoms and the surface without its Cu atom and with 2 H in its place (changed order, lower energy magnetic state, unconfirmed state).", "In RPBE the atoms' moments differ much from r²SCAN+rVV10's in the starting surface, the surface with 1 HCOO on its Cu atom and 1 H on its O atoms and the surface without its Cu atom and with 2 H in its place."], "states": {"about": "All of these are r²SCAN+rVV10's, unless a key names another method. An atom's number is its place in the cell, and a bonded neighbour is any atom within about 1.3 times the sum of the covalent radii. Atoms' moments are Hirshfeld's. A slab's gap and edges are those of the whole thin slab at its k-points, surface states and underside included, so they aren't the material's own. Those points omit Γ, so they can overstate even the slab's gap, and serve only to compare states. Where a molecule has no bound empty level, its LUMO is a state of its box. The dipole is the whole cell's, and is positive where its positive end is on top. Numbers differ from state to state. Positions are those of the reacting atom, its ligands and their bonded neighbours, or of the atoms around a vacancy, with the vacuum along +z.", "each": [{"state": "the starting surface", "formula": "Cu₆₄O₆₄", "bonded_neighbours_Å": {"Cu60": "O120 1.81, O112 1.90, O100 1.93"}, "bonds_that_tie_it_to_the_surface_Å": {"Cu60": [1.81, 1.9, 1.93]}, "bader_charges_e": {"Cu60": 0.99}, "moments_muB": {"cell": 0.0, "Cu60": 0.51, "sizes on the other Cu": "0.51 to 0.57"}, "gap_eV": {"r²SCAN+rVV10": 0.4, "HSE06-D3(BJ)": 2.13}, "band_edges_from_the_vacuum_eV": {"r²SCAN+rVV10": {"highest_filled": -5.41, "lowest_empty": -5.01}, "HSE06-D3(BJ)": {"highest_filled": -6.24, "lowest_empty": -4.11}}, "dipole_e_Å": 0.0, "positions_Å": "Cu60 -0.82 9.62 13.59; O100 -0.86 9.41 11.67; O112 -0.52 11.47 13.26; O120 -1.07 7.91 14.11"}, {"state": "the surface with 1 HCOO on its Cu atom and 1 H on its O atoms", "formula": "Cu₆₄CH₂O₆₆", "other_starts_relaxed_by_dft_lie_higher_by_eV": [0.14, 0.27], "bonded_neighbours_Å": {"Cu60": "O112 1.92, O100 1.92, O132 1.94, O120 2.00, Cu62 2.71", "H129": "O120 0.97"}, "bonds_that_tie_it_to_the_surface_Å": {"Cu60": [1.92, 1.92, 2.0]}, "ligands'_bonds_to_metal_atoms_Å": ["HCOO: O130–Cu62 1.95, O132–Cu60 1.94"], "rise_from_its_starting_place_Å": 0.14, "bader_charges_e": {"Cu60": 1.11, "O130": -1.21, "O132": -1.23, "sum over the ligands": -0.65}, "moments_muB": {"cell": 0.0, "Cu60": 0.57, "sizes on the other Cu": "0.50 to 0.57"}, "gap_eV": {"r²SCAN+rVV10": 0.38, "HSE06-D3(BJ)": 2.04}, "dipole_e_Å": 0.22}, {"state": "HCOOH", "formula": "CH₂O₂", "bonded_neighbours_Å": {"H1": "O2 0.97"}, "bader_charges_e": {"H1": 0.59, "O4": -1.21}}, {"state": "the surface without its Cu atom and with 2 H in its place", "formula": "Cu₆₃H₂O₆₄", "other_starts_relaxed_by_dft_lie_higher_by_eV": [0.12, 0.29, 0.41], "bonded_neighbours_Å": {"H128": "O119 0.98", "H129": "O111 0.97", "O119": "H128 0.98, Cu47 1.92, Cu60 1.93", "O99": "Cu46 1.88, Cu59 1.90, Cu41 1.91", "O111": "H129 0.97, Cu46 1.97, Cu57 1.98, Cu63 1.99"}, "moments_muB": {"cell": -1.0, "sizes on the other Cu": "0.50 to 0.58"}, "gap_eV": {"r²SCAN+rVV10": 0.39, "HSE06-D3(BJ)": 2.08}, "dipole_e_Å": 0.04, "positions_Å": "O99 -0.85 9.39 11.75; O111 -0.52 11.60 13.22; O119 -1.08 7.90 14.08; H128 -1.01 8.57 13.36; H129 -0.58 10.71 13.60"}, {"state": "Cu(HCOO)₂", "formula": "CuC₂H₂O₄", "bonded_neighbours_Å": {"Cu1": "O6 1.97, O4 1.97, O8 1.97, O2 1.97, C7 2.28, C3 2.28"}, "bader_charges_e": {"Cu1": 1.16, "O2": -1.18, "O4": -1.18, "O6": -1.18, "O8": -1.18}, "moments_muB": {"molecule": 1.0, "Cu1": 0.61}, "homo_lumo_gap_eV": {"r²SCAN+rVV10": 1.93, "HSE06-D3(BJ)": 4.18}, "positions_Å": "Cu1 8.00 8.00 9.50; O2 8.81 9.06 8.05; C3 7.95 8.54 7.28; O4 7.12 7.72 7.76; H5 7.93 8.80 6.21; O6 8.88 8.28 11.24; C7 8.05 7.46 11.72; O8 7.19 6.94 10.95; H9 8.07 7.20 12.78"}, {"state": "H₂O", "formula": "H₂O", "bonded_neighbours_Å": {"H1": "O2 0.96"}, "bader_charges_e": {"H1": 0.57, "O2": -1.14}}]}, "run_times": ["r²SCAN+rVV10 relaxation in our DFT code, with the learned potential PET-MAD choosing the steps, 18 runs (128 to 138 atoms): 198 to 9,697 s each on 32 vCPUs (AMD EPYC, AMD EPYC 9755, Intel Xeon).", "r²SCAN+rVV10 single point in our DFT code, with a search for lower electronic states, 16 runs (128 to 138 atoms): 407 to 2,426 s each on 32 vCPUs (AMD EPYC, AMD EPYC 9755, Intel Xeon).", "search for low forms with the learned potential PET-MAD and D3(BJ), 8 runs (129 to 138 atoms): 1,378 to 3,358 s each on 16 vCPUs (AMD EPYC, Intel Xeon).", "search for low forms with the learned potential PET-MAD and D3(BJ) (128 atoms): 2,122 s on 32 vCPUs (AMD EPYC).", "rev-vdW-DF2 single point in our DFT code, with a search for lower electronic states, 4 runs (128 to 133 atoms): 1,757 to 5,266 s each on 32 vCPUs (AMD EPYC, AMD EPYC 9755).", "RPBE single point in our DFT code, with a search for lower electronic states, 4 runs (128 to 133 atoms): 2,203 to 6,934 s each on 32 vCPUs (AMD EPYC, AMD EPYC 9755, Intel Xeon).", "HSE06-D3(BJ) single point in our DFT code, with a search for lower electronic states, 3 runs (128 to 129 atoms): 46 to 51 s each on one H100.", "anneals by molecular dynamics, and relaxations with a learned potential, and not DFT, 4 runs (129 to 138 atoms): 86 to 165 s each on one shared H100.", "HSE06-D3(BJ) single point in our DFT code, with a search for lower electronic states (133 atoms): 44 s on one H200.", "search for a molecule's low forms with the learned potential OrbMol-v2, 3 runs (3 to 9 atoms): 8 to 24 s each on 8 vCPUs (AMD EPYC).", "r²SCAN+rVV10 relaxation of a molecule in our DFT code, with the learned potential OrbMol-v2 choosing the steps, 3 runs (3 to 9 atoms): 14 to 186 s each on 16 vCPUs (AMD EPYC, Intel Xeon).", "r²SCAN+rVV10 single point of a molecule in our DFT code, with a search for lower electronic states, 2 runs (3 to 5 atoms): 32 to 40 s each on 8 vCPUs (AMD EPYC).", "rev-vdW-DF2 single point of a molecule in our DFT code, with a search for lower electronic states, 2 runs (3 to 5 atoms): 18 to 21 s each on 8 vCPUs (AMD EPYC).", "RPBE single point of a molecule in our DFT code, with a search for lower electronic states, 2 runs (3 to 5 atoms): 11 to 13 s each on 8 vCPUs (AMD EPYC).", "HSE06-D3(BJ) single point of a molecule in our DFT code, with a search for lower electronic states, 2 runs (3 to 5 atoms): 20 to 28 s each on 8 vCPUs (AMD EPYC).", "ωB97M-V single point of a molecule in our DFT code, with a search for lower electronic states, 2 runs (3 to 5 atoms): 66 to 72 s each on 8 vCPUs (AMD EPYC).", "r²SCAN+rVV10 single point of a molecule in our DFT code, with a search for lower electronic states (9 atoms): 93 s on 16 vCPUs (Intel Xeon).", "rev-vdW-DF2 single point of a molecule in our DFT code, with a search for lower electronic states (9 atoms): 41 s on 16 vCPUs (AMD EPYC).", "RPBE single point of a molecule in our DFT code, with a search for lower electronic states (9 atoms): 32 s on 16 vCPUs (AMD EPYC).", "HSE06-D3(BJ) single point of a molecule in our DFT code, with a search for lower electronic states (9 atoms): 17 s on one H200.", "ωB97M-V single point of a molecule in our DFT code, with a search for lower electronic states (9 atoms): 19 s on one H200.", "r²SCAN+rVV10 single point of the bulk crystal in our DFT code, with a search for lower electronic states (16 atoms): 14 s on 16 vCPUs (AMD EPYC).", "rev-vdW-DF2 single point of the bulk crystal in our DFT code, with a search for lower electronic states (16 atoms): 15 s on 16 vCPUs (AMD EPYC).", "RPBE single point of the bulk crystal in our DFT code, with a search for lower electronic states (16 atoms): 12 s on 16 vCPUs (AMD EPYC).", "HSE06-D3(BJ) single point of the bulk crystal in our DFT code, with a search for lower electronic states (16 atoms): 17 s on one H200."]}